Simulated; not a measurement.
{"formula": "Ti3SnO7", "space_group": "P2_1/m", "property": "relaxed structure and formation energy", "method": {"name": "r²SCAN", "program": "dft", "known_error": "On oxides and halides in our tests, it missed measured formation enthalpies by 0.07 eV per atom and volumes by 1% on average. Its competing phases and elements may have used one too. Put on one zero, their energies agreed within 0.13 meV per atom in nine of ten, but about one magnetic run in fifty ended in another state."}, "notes": ["The values with spin–orbit coupling rest on a further run, with no atom moved. All the others leave it out.", "The hull is built from a list of measured and predicted phases of these elements, in the same method. Most of those were relaxed by a learned potential and then loosely by DFT, which in a few left the potential's cell as it was.", "In our tests the cohesive energies of 22 transition metals missed by 0.4 eV per atom on average, and a compound carries its elements' errors in proportion.", "A label such as Ti1 counts that element's sites, in the structure's order.", "The formation energy is relative to ω-Ti (lower in r²SCAN than its usual form), grey Sn and O₂ molecules.", "Our list of phases has no other structure of this formula, so none was compared.", "The gap in r²SCAN is typically 20 to 30% too narrow, by our tests."], "caution": "Some of these results are doubtful; see the notes after them.", "structure": {"cell": {"a": 6.561, "b": 3.779, "c": 10.748, "beta": 97.94}, "sites": [["Ti", "2e", 0.0485, 0.25, 0.3951], ["Ti", "2e", 0.1942, 0.25, 0.0649], ["Ti", "2e", 0.7497, 0.25, 0.156], ["Sn", "2e", 0.5007, 0.25, 0.6385], ["O", "2e", 0.0688, 0.25, 0.2169], ["O", "2e", 0.2397, 0.25, 0.8818], ["O", "2e", 0.3422, 0.25, 0.4505], ["O", "2e", 0.458, 0.25, 0.1235], ["O", "2e", 0.7484, 0.25, 0.3271], ["O", "2e", 0.8567, 0.25, 0.9806], ["O", "2e", 0.9684, 0.25, 0.5727]], "relaxed_in": "r²SCAN", "before_relaxation": {"source": "a guess, made by putting other elements into another crystal's structure, and relaxing or resizing it with learned potentials", "space_group": "P2_1/m", "cell": {"a": 6.581, "b": 3.769, "c": 10.733, "beta": 97.82}, "sites": [["Ti", "2e", 0.0495, 0.25, 0.3951], ["Ti", "2e", 0.1955, 0.25, 0.0652], ["Ti", "2e", 0.7496, 0.25, 0.1566], ["Sn", "2e", 0.4996, 0.25, 0.6393], ["O", "2e", 0.069, 0.25, 0.2167], ["O", "2e", 0.2383, 0.25, 0.8809], ["O", "2e", 0.3415, 0.25, 0.4514], ["O", "2e", 0.4583, 0.25, 0.1239], ["O", "2e", 0.7492, 0.25, 0.3276], ["O", "2e", 0.8554, 0.25, 0.9804], ["O", "2e", 0.9708, 0.25, 0.5731]]}}, "values": {"formation_energy_eV_per_atom": -2.941, "energy_above_hull_meV_per_atom": 36, "cohesive_energy_eV_per_atom": 6.32, "band_gap_eV": 1.67, "gap_is_direct": false, "least_direct_gap_eV": 1.88, "density_g_per_cm3": 4.71, "volume_Å3_per_atom": 12.0, "magnetic_order": "none", "formation_energy_with_spin_orbit_eV_per_atom": -2.938, "band_gap_with_spin_orbit_eV": 1.67, "least_direct_gap_with_spin_orbit_eV": 1.88, "dimensions_of_bonding": 3, "is_polar": false, "nearest_neighbours_Å": {"Ti–O": 1.76, "Sn–O": 2.14}, "neighbours": {"Ti1, Ti2 and Ti3": "6 O at 1.76 to 2.27 Å [TiO₆ octahedron, uneven bonds, angles 77 to 107°]", "Sn": "5 O (1 at 2.14, 2 at 2.41 and 2 at 2.56 Å)", "O1, O2 and O7": "3 Ti at 1.93 to 2.11 Å", "O3": "1 Ti at 1.94 Å and 3 Sn (1 at 2.14 and 2 at 2.41 Å)", "O4": "2 Ti at 1.76 and 1.90 Å (170° apart)", "O5": "2 Ti at 1.84 and 2.00 Å (103° apart) and 2 Sn at 2.56 Å", "O6": "4 Ti (2 at 1.97, 1 at 2.10 and 1 at 2.27 Å)"}, "shortest_distances_of_other_pairs_Å": {"Ti–Ti": 3.01, "Ti–Sn": 3.49, "Sn–Sn": 3.53}, "lowest_mixture_of_other_formulas": [{"formula": "TiO2", "space_group": "I4_1/amd", "share_of_atoms": 0.818, "formation_energy_eV_per_atom": -3.326, "structure_is_from": "the Materials Project"}, {"formula": "SnO2", "space_group": "P4_2/mnm", "share_of_atoms": 0.136, "formation_energy_eV_per_atom": -1.869, "structure_is_from": "the Materials Project"}, {"formula": "Sn", "share_of_atoms": 0.045}], "energy_above_that_mixture_meV_per_atom": 36}, "notes_on_the_results": {"notes": ["A learned potential took the relaxation's first steps, and DFT finished it. Its relaxation looked for no distortion of lower symmetry, except any that an order of spins or orbitals brings. A separate calculation of its harmonic phonons, in the same method, gave an imaginary mode. That may mean that the crystal would distort at 0 K. These values are for the structure as given.", "Through its 6 O, Ti1 shares edges with 3 Ti, and corners with 3 Ti (Ti–O–Ti 157 to 159°) and 5 Sn. Through its 6 O, Ti2 shares edges with 5 Ti, and corners with 4 Ti (Ti–O–Ti 147 to 170°). Through its 6 O, Ti3 shares edges with 4 Ti, and corners with 3 Ti (Ti–O–Ti 155 to 170°) and 2 Sn. Through its 5 O, Sn shares edges with 4 Sn, and corners with 7 Ti.", "The TiO₂ in the mixture lies 14 meV per atom below its usual form, which is in space group P4_2/mnm (COD 9001681).", "The relaxed crystal is itself among the listed phases, one built by analogy with a form of PbTi₃O₇.", "No moments survive from a start with parallel spins.", "The band gap is indirect, from a point near k = (0.48, 0.45, −0.42) to Γ. The least direct gap lies at a point near k = (0.01, 0.39, 0.48). Here k is in the reciprocal axes of the conventional cell."]}, "run_times": {"relaxation_and_ground_state": ["The learned potential PET-MAD, first guess at the structure, which DFT may not use (22 atoms): 12 s on 4 vCPUs (Intel Xeon).", "r²SCAN single point, 2 runs (22 atoms): 5 s (24 k-points) and 12 s (36 k-points, spin-polarised) on 4 vCPUs (AMD EPYC).", "r²SCAN single point (22 atoms, 150 k-points): 9 s on 16 vCPUs (AMD EPYC).", "r²SCAN relaxation (22 atoms, 36 k-points, 8 steps): 10 s on 16 vCPUs (AMD EPYC).", "r²SCAN single point with band energies, 3 runs (22 atoms, 36 k-points): from 6 s (bands at 30 k-points) to 11 s (bands at 83 k-points) on 16 vCPUs (AMD EPYC), summing to 24 s.", "r²SCAN+SOC single point with band energies (22 atoms, 24 k-points, bands at 15 k-points): 16 s on 16 vCPUs (AMD EPYC).", "Together these used 18 vCPU-minutes."]}}